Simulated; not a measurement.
{"formula": "Ag2PbZrCl8", "space_group": "P-1", "property": "effective masses", "method": {"name": "r²SCAN+rVV10 without spin–orbit coupling or phonons, as the bare bands' conductivity masses, averaged over each edge's carriers at 300 K", "program": "The DFT code and BoltzTraP2 26.3.1", "known_error": "In our tests against HSE06 with spin–orbit coupling, r²SCAN's mean masses were 8% off for the electrons of 12 semiconductors and 13% off for the holes of nine, which were mostly too light."}, "notes": ["A carrier's mass is the harmonic mean over directions.", "The distance to the next band is the least at one k-point, among the states within 0.1 eV of the edge.", "Spin–orbit coupling on its heavy atoms can change the masses markedly.", "Coordinates of k are in the reciprocal axes of the conventional cell.", "The remaining notes are on the crystal's structure and ground state.", "r²SCAN+rVV10 puts Cu's and Ag's filled d levels too high, so such a compound's gap is typically 1 to 2 eV too narrow, and can close.", "With spin–orbit coupling a gap in r²SCAN+rVV10 is usually too narrow, so it needn't be nearer the real one than the gap without."], "caution": "Some of these results are doubtful; see the notes after them.", "structure": {"cell": {"a": 6.472, "b": 6.311, "c": 8.265, "alpha": 69.72, "beta": 88.46, "gamma": 78.96}, "sites": [["Ag", "2i", 0.4875, 0.2747, 0.2076], ["Pb", "1a", 0, 0, 0], ["Zr", "1b", 0, 0, 0.5], ["Cl", "2i", 0.0623, 0.2837, 0.2104], ["Cl", "2i", 0.1337, 0.2249, 0.6521], ["Cl", "2i", 0.3558, 0.7792, 0.501], ["Cl", "2i", 0.4135, 0.7398, 0.0849]], "relaxed_in": "r²SCAN+rVV10", "starting_structure": "a calculated one from the Alexandria database"}, "values": {"electron_mass_mₑ": 2.2, "electron_masses_by_direction_mₑ": {"at 2° from c": 0.81, "at 20° from a": 12, "at 20° from the normal to the ac plane": 15}, "electron_density_of_states_mass_mₑ": 6.1, "effective_density_of_conduction_states_at_300_K_per_cm3": 3.8e+20, "conduction_bottom_at": "zone-boundary point k = (0.5, 0, −0.5)", "distance_to_the_next_conduction_band_eV": 0.04, "hole_mass_mₑ": 2.1, "hole_masses_by_direction_mₑ": {"at 15° from [1−10]": 1.1, "at 21° from the normal to the ab plane": 1.9, "at 16° from [110]": 42}, "hole_density_of_states_mass_mₑ": 4.9, "effective_density_of_valence_states_at_300_K_per_cm3": 2.7e+20, "valence_top_at": "near k = (−0.19, 0.33, 0.52)", "distance_to_the_next_valence_band_eV": 0.16}, "ground_state": {"method": "r²SCAN+rVV10", "program": "dft", "energy_above_hull_meV_per_atom": 45, "magnetic_order": "none"}, "notes_on_the_results": {"notes": ["The valence band comes within 0.02 eV of its top at the zone-boundary point k = (0.5, 0, −0.5) too.", "HSE06 puts the conduction bottom at zone-boundary point k = (0, 0.5, 0.5), so the electrons' masses may differ from these.", "HSE06 puts the valence top at zone-boundary point k = (0, 0.5, 0.5), so the holes' masses may differ from these.", "The remaining notes are on the crystal's structure and ground state.", "The crystal's relaxation moved far from the starting structure."]}, "run_times": {"this_property": ["r²SCAN+rVV10 single point with band energies, 5 runs (12 atoms, 40 k-points): from 9 s (bands at 99 k-points) to 27 s (bands at 320 k-points) on 16 vCPUs (Intel Xeon), summing to 95 s.", "r²SCAN+rVV10 single point with band energies (12 atoms, 40 k-points, bands at 1 k-point): 19 s on 4 vCPUs (Intel Xeon).", "BoltzTraP2, band interpolation and Boltzmann transport (12 atoms, 5 bands, 611 irreducible k-points): 7 s on 4 vCPUs (AMD EPYC).", "Together these used 27 vCPU-minutes."]}}